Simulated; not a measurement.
{"formula": "ZrCrRuAl", "space_group": "F-43m", "property": "Mössbauer parameters", "of": {"nucleus": "99Ru"}, "method": {"name": "r²SCAN", "program": "dft", "known_error": "In our tests its isomer shifts missed 11 measured ones by 0.06 mm/s on average, of a range of 1.9."}, "notes": ["The parameters are for atoms at rest. Velocities are for the γ ray of 89.4 keV.", "The hyperfine field rests on the calculated magnetic order, leaves out its orbital and dipolar parts, which can be as large, and isn't given as a value. In our tests on two oxides, with parallel spins, it was 0.9 and 2.9 times the measured one.", "The isomer shift is against Ru metal, from the density at the nucleus by a straight line that is fitted to the measured shifts of 11 sites. Four of those are complex ions, which we calculated in salts of our own choice.", "The remaining notes are on the crystal's structure and ground state.", "r²SCAN puts the magnetic metals Cr, Fe and Co too low in energy beside many of their compounds, so one that has been made can seem unstable, most of all where that element is among its competing phases.", "In an intermetallic compound, boride, carbide or silicide of a transition metal, the gap in r²SCAN can be too wide as well as too narrow.", "r²SCAN can choose the wrong magnetic order, or give one to a crystal that really has none."], "values": {"sites": {"Ru": {"isomer_shift_mm_per_s": -0.27, "quadrupole_coupling_mm_per_s": 0, "contact_hyperfine_field_T": null}}}, "structure": {"cell": {"a": 6.313}, "sites": [["Zr", "4a", 0, 0, 0], ["Cr", "4c", 0.25, 0.25, 0.25], ["Ru", "4d", 0.75, 0.75, 0.75], ["Al", "4b", 0.5, 0.5, 0.5]], "relaxed_in": "r²SCAN", "starting_structure": "a calculated one from the Open Quantum Materials Database"}, "ground_state": {"method": "r²SCAN", "program": "dft", "energy_above_hull_meV_per_atom": 13, "magnetic_order": "ferromagnetic"}, "notes_on_the_results": {"notes": ["At Ru the calculation gives a contact hyperfine field of −39.6 T, counted as positive along the crystal's net spin moment.", "By Löwdin's projections, Ru's d orbitals hold 7.46 electrons. These counts move charge from anions to cations, so they compare only between sites with like neighbours, and to about 0.03 electron."]}, "run_times": {"this_property": ["r²SCAN single point with electric field gradients (4 atoms, 9×9×9 k-mesh, spin-polarised): 21 s on 4 vCPUs (Intel Xeon).", "r²SCAN single point (4 atoms, 9×9×9 k-mesh, spin-polarised): 22 s on 4 vCPUs (Intel Xeon).", "Together these used 2.9 vCPU-minutes."]}}